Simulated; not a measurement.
{"formula": "AcCoF6", "space_group": "C2/m", "property": "effective masses", "method": {"name": "r²SCAN+U without spin–orbit coupling or phonons, as the bare bands' conductivity masses, averaged over each edge's carriers at 300 K", "program": "The DFT code and BoltzTraP2 26.3.1"}, "notes": ["A carrier's mass is the harmonic mean over directions.", "The distance to the next band is the least at one k-point, among the states within 0.1 eV of the edge.", "The moments are held in their order, which a real crystal may have lost at 300 K. Another order, even of nearly the same energy, can halve or double a heavy mass.", "Values are capped at 50 mₑ. A heavier mass is only rough, and the interpolation's noise can make it far too light.", "The magnetic cell is 4 times as large as the crystal's primitive cell. That folds the bands, so the next band can be the same one, brought from another wavevector.", "These masses can depend strongly on the U, and with the same U two codes differed by a quarter in one of our tests. Real carriers in such a crystal may hop as small polarons, which are left out.", "The remaining notes are on the crystal's structure and ground state.", "In our tests on five chlorides and bromides, the gap in r²SCAN with a U was up to 1.5 eV too narrow. We have tested no fluoride, whose gap may be several eV too narrow.", "r²SCAN+U can choose the wrong magnetic order, or give one to a crystal that really has none."], "caution": "Some of these results are doubtful; see the notes after them.", "values": {"electron_mass_mₑ": "over 50", "electron_masses_by_direction_mₑ": {"along b": "over 50", "at 21° from c": "over 50", "at 10° from [101]": "over 50"}, "electron_density_of_states_mass_mₑ": 22, "effective_density_of_conduction_states_at_300_K_per_cm3": 2.5e+21, "distance_to_the_next_conduction_band_of_its_spin_eV": 0.0, "hole_mass_mₑ": 19, "hole_masses_by_direction_mₑ": {"along b": 14, "at 12° from [10−1]": 17, "along [101]": 32}, "hole_density_of_states_mass_mₑ": 14, "effective_density_of_valence_states_at_300_K_per_cm3": 1.3e+21, "distance_to_the_next_valence_band_of_its_spin_eV": 0.0}, "structure": {"cell": {"a": 6.096, "b": 7.077, "c": 4.898, "beta": 102}, "sites": [["Co", "2a", 0, 0, 0], ["Ac", "2d", 0, 0.5, 0.5], ["F", "4i", 0.2876, 0, 0.9324], ["F", "8j", 0.1121, 0.1815, 0.2914]], "relaxed_in": "r²SCAN+U (U = 2.3 eV on Co)", "starting_structure": "a calculated one from the Alexandria database"}, "ground_state": {"method": "r²SCAN+U", "program": "dft", "energy_above_hull_meV_per_atom": 15, "magnetic_order": "antiferromagnetic"}, "notes_on_the_results": {"notes": ["Electrons: 72 mₑ along b, 83 at 21° from c and 230 at 10° from [101], with a harmonic mean of 99. Their density-of-states mass, with all bands and valleys, is 21.6 mₑ. At the edge's own wavevector, the next band of its spin lies 0.08 eV higher. Among the states within 0.1 eV of the edge, that vertical distance falls to zero."], "on_the_method": {"known_error": "We have no test on magnets or on bands as narrow as its electrons' and holes', whose masses depend strongly on the functional and the U, and whose real carriers often hop as small polarons."}}, "run_times": {"this_property": ["r²SCAN+U single point with band energies, 7 runs (32 atoms, 108 k-points, spin-polarised): from 33 s (bands at 1 k-point) to 9.6 min (bands at 160 k-points) on 16 vCPUs, summing to 44 min.", "BoltzTraP2, band interpolation and Boltzmann transport (32 atoms, 26 bands, 169 irreducible k-points): 8 s on 4 vCPUs (AMD EPYC).", "Together these used 12 vCPU-hours."]}}